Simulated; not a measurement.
{"step": "CH3CH(CH3)OH* → CH3CH(CH3)O* + H*", "face": "C54-TiSi₂(131)", "about": "Part of a network of reactions for the thermal atomic layer deposition of TiSi2 on itself. The slab was cut from the crystal at rev-vdW-DF2's lattice (a = 4.805, b = 8.267, c = 8.541 Å), and is 7.5 Å thick, with its lowest 50% of atoms held and Si and Ti outermost. In rev-vdW-DF2 its surface energy is 10% above that of the lowest face that was tried, (111), at chemical potentials midway between those of the film's equilibria with its two neighbouring solids. In rev-vdW-DF2's tests of this slab with Cl, CO and an adatom, a finer k-mesh than the energies' moved an energy of adsorption by up to 0.01 eV (0.8%), a wider cell (where the site was the same) by 0.008 eV (0.5%), and more held layers by 0.01 eV (0.7%), where the percentages are of those energies' mean size. By rev-vdW-DF2's static energies this ending would take up more Si even at the film's Si-poor limit, so a lone fragment here binds to a face that would probably be partly covered. The film is taken to be this form of the crystal, though it may grow in another, or be amorphous.", "method": "Plane-wave PAW DFT in our DFT code. rev-vdW-DF2 made the structures and vibrations, from starts that learned potentials proposed, and r²SCAN+rVV10, optB88-vdW and RPBE are single points on those structures. optB88-vdW is close kin to rev-vdW-DF2, so their agreement shows little, and RPBE has no dispersion, so it binds large fragments too weakly. A star marks what is adsorbed. Each fragment is alone in its cell on a clean face, where a film that grows is crowded and rough. Energies are electronic, with no zero-point energy unless they say so. The slab is Ti24Si48, with its lowest 36 atoms held, in a cell of 1.11 nm² by 25 Å, with a dipole correction. Its k-mesh is 2×2 shifted for structures and 3×3 shifted for energies, which are extrapolated from a Gaussian smearing of 0.2 eV. Each energy had a search for lower electronic states. rev-vdW-DF2's also tested for a magnet, and the other methods have spin only where it found one. Wavenumbers are with the slab held still, so by the reduced mass the stretch of a bond to one of its atoms is too low, by up to about half where that atom is much the lighter. Reactants and products are each at their lowest found, and apart, from runs that aren't among those timed here. Free molecules and solids were relaxed in rev-vdW-DF2 too, in cells and meshes of their own, and each method has one cutoff for them and the slab. Atoms count as bonded within 1.22 times the sum of their covalent radii plus 0.1 Å, and hollows of different stacking aren't told apart.", "search": "The learned potential PET-MAD began 18 scans and 40 guesses with the bonds half made, and refined the lowest, which it also tried at 24 other places. Another learned potential climbed from 32 copies of the lowest tops. DFT tried 4 of the lowest paths, and a lower one may exist. Moves between sites and conformers are taken to be faster than the step. One calculator jumped between all these structures, which is the likely cause of any warning on its trajectory's energy.", "known_errors": ["Against 15 barriers of small molecules on Ru, Rh, Ir and NiAl, derived from measurements (three are those of functionals that match molecular beams, one of them RPBE), the mean absolute error was 0.41 eV (46% of the mean size) in rev-vdW-DF2, 0.50 (55%) in r²SCAN+rVV10, 0.35 (39%) in optB88-vdW and 0.16 (18%) in RPBE. On average rev-vdW-DF2 put the 7 from the gas 0.56 eV (77%) too low, the 5 splittings on the surface 0.29 eV (31%) too low and the 3 recombinations 0.28 eV (22%) too high. In rev-vdW-DF2, 29 differences between them of over 0.2 eV (0.87 on average) were 58% off, and 86% had the right sign. So rev-vdW-DF2 missed our pass mark (0.2 eV and 25%, with differences under 50% off and 85% right in sign). RPBE met it. Trends between faces are barely tested. No measured case had a halogen, a precursor or a large ligand, or was on Mo or a silicide.", "A random 162 steps were searched again on PET-MAD alone, about three times as hard and from another seed. In rev-vdW-DF2 its top was over 0.1 eV lower (about 14% of a typical barrier) in 24, and that much higher in 11. Only 10 of the lower ones were converged saddles that lead to the products, and those were at most 0.5 eV lower.", "As a test of the program alone, VASP made r²SCAN+rVV10 single points on the same structures for 1099 steps of smaller fragments without spin. Its barriers differed from our DFT code's by a mean 0.004 eV (0.6% of their mean size), and by at most 0.03."], "outcome": "The top is a saddle that was converged on DFT's forces, with a negative curvature along its mode. DFT relaxations from its two sides gave the structures before and after it. Those could stop at 0.05 eV/Å, so either may be a shelf and no true minimum.", "top_above_the_reactants_eV": {"rev-vdW-DF2": 0.49, "r²SCAN+rVV10": 0.56, "optB88-vdW": 0.5, "RPBE": 0.56, "range": "0.07 eV, 13% of their mean size (0.07 eV without RPBE)"}, "top_above_the_free_molecule_eV": {"rev-vdW-DF2": -0.99, "r²SCAN+rVV10": -1.04, "optB88-vdW": -1.06, "RPBE": -0.21, "range": "0.85 eV, 103% of their mean size (0.07 eV without RPBE)", "signs": "agree"}, "reaction_energy_eV": {"rev-vdW-DF2": -0.73, "r²SCAN+rVV10": -0.65, "optB88-vdW": -0.78, "RPBE": -0.62, "range": "0.16 eV, 23% of their mean size (0.13 eV without RPBE)", "signs": "agree"}, "rates": {"about": "By transition-state theory, at kT/h over the highest in free energy of the top and the two sides, with no tunnelling, diffusion or count of equivalent paths. Where two fragments meet, a constant is per site, and is to be multiplied by both coverages. The adsorbate's atoms vibrate harmonically on a rigid slab, with imaginary modes and those under 50 cm⁻¹ raised to that, which understates the entropy of what is loosely bound.", "°C": [200, 300, 400], "forward": {"rev-vdW-DF2_zero_point_change_to_the_top_eV": -0.19, "rev-vdW-DF2_prefactor_over_the_top_at_300_°C_per_s": "4.4e+12", "log10_rate_constant_per_s": {"rev-vdW-DF2": [9.4, 10.0, 10.5], "r²SCAN+rVV10": [8.7, 9.4, 9.9], "optB88-vdW": [9.3, 9.9, 10.4], "RPBE": [8.6, 9.4, 9.9], "range": [0.8, 0.6, 0.6], "range_without_RPBE": [0.7, 0.6, 0.6]}}, "backward": {"rev-vdW-DF2_zero_point_change_to_the_top_eV": -0.06, "rev-vdW-DF2_prefactor_over_the_top_at_300_°C_per_s": "1.4e+13", "log10_rate_constant_per_s": {"rev-vdW-DF2": [0.7, 2.9, 4.5], "r²SCAN+rVV10": [0.8, 3.0, 4.6], "optB88-vdW": [0.1, 2.4, 4.1], "RPBE": [1.1, 3.3, 4.8], "range": [1.0, 0.9, 0.7], "range_without_RPBE": [0.7, 0.6, 0.5]}}, "from_the_gas": {"about": "Of an ideal gas that is trapped at every collision, and then either leaves or takes this step, on 15 sites a nm².", "collisions_per_site_and_s_at_10_Pa": [10000.0, 9500.0, 8700.0], "log10_chance_per_collision": {"rev-vdW-DF2": [0.0, 0.0, 0.0], "r²SCAN+rVV10": [0.0, 0.0, 0.0], "optB88-vdW": [0.0, 0.0, 0.0], "RPBE": [-0.5, -0.9, -1.2], "range": [0.5, 0.9, 1.2], "range_without_RPBE": [0.0, 0.0, 0.0]}}}, "in_rev-vdW-DF2": {"apart": {"CH3CH(CH3)OH*": "O to 1 Ti", "CH3CH(CH3)O*": "O to 1 Ti", "H*": "H to 2 Ti"}, "along_the_path": {"before": {"eV_against_the_top_on_the_structures_mesh": -0.44, "parting_O11–H12_Å": 0.98, "bonded": "O to 1 Ti"}, "top": {"eV_against_the_top_on_the_structures_mesh": 0.0, "parting_O11–H12_Å": 1.31, "bonded": "O to 1 Ti; H to 1 Si"}, "after": {"eV_against_the_top_on_the_structures_mesh": -1.24, "parting_O11–H12_Å": 3.22, "bonded": "O to 1 Ti; H to 1 Si and 1 Ti"}}, "at_the_top": {"bonds_to_the_slab_Å": {"O11–Ti(s)": [1.92], "H12–Si(s)": [1.86]}, "own_bonds_Å": {"C1–C5": 1.52, "C5–C7": 1.52, "C5–O11": 1.44}, "bader_charge_e": -0.39, "bader_charges_e": {"C1": 0.02, "C5": 0.49, "C7": 0.03, "O11": -1.1}, "work_function_eV": {"clean": 4.38, "with_it": 3.85}, "d_band_centre_of_the_bonded_atoms_when_clean_eV": 0.95, "largest_move_of_a_slab_atom_Å": 0.2, "wavenumbers_cm-1": "1282i 11i 19 47 101 147 232 258 293 401 413 501 698 832 907 919 944 1083 1112 1139 1175 1315 1322 1349 1365 1426 1429 1439 1452 2902 2933 2941 3004 3011 3017 3023", "structure_Å": "C1 0.00 0.00 3.47; H2 -0.11 -0.20 4.54; H3 -1.00 0.19 3.04; H4 0.42 -0.90 2.99; C5 0.89 1.21 3.24; H6 1.90 1.01 3.64; C7 0.34 2.49 3.84; H8 0.23 2.39 4.93; H9 1.01 3.34 3.63; H10 -0.65 2.71 3.41; O11 1.05 1.42 1.83; H12 1.95 0.68 1.23; Ti(s) 0.64 1.97 0.03; Si(s) 3.37 0.68 0.03"}}, "notes": ["No barrier was sought between the gas and its adsorbed state."], "run_times": ["a search for a fragment's poses with the learned potential PET-MAD (84 atoms): 545 s on 16 vCPUs (AMD EPYC).", "a search for a step's saddles with the learned potential PET-MAD (84 atoms): 800 s on 16 vCPUs (Intel Xeon).", "rev-vdW-DF2 search for a saddle and its ends in our DFT code, with the learned potential PET-MAD choosing the steps, 2 runs (84 atoms): 274 to 789 s each on 16 vCPUs (AMD EPYC, Intel Xeon).", "rev-vdW-DF2 relaxation of a slab in our DFT code (72 atoms): 31 s on 16 vCPUs (AMD EPYC).", "rev-vdW-DF2 single point on a slab in our DFT code, with a search for lower electronic states, 3 runs (72 to 84 atoms): 14 to 384 s each on 16 vCPUs (AMD EPYC, Intel Xeon).", "r²SCAN+rVV10 single point on a slab in our DFT code, with a search for lower electronic states, 2 runs (72 to 84 atoms): 104 to 351 s each on 16 vCPUs (AMD EPYC, Intel Xeon).", "optB88-vdW single point on a slab in our DFT code, with a search for lower electronic states, 2 runs (72 to 84 atoms): 31 to 71 s each on 16 vCPUs (AMD EPYC, Intel Xeon).", "RPBE single point on a slab in our DFT code, with a search for lower electronic states, 2 runs (72 to 84 atoms): 31 to 40 s each on 16 vCPUs (AMD EPYC, Intel Xeon).", "searches for saddles and their ends with a learned potential, and not DFT (84 atoms): 22 s on one shared H100.", "rev-vdW-DF2 force constants of an adsorbate by finite differences in our DFT code, 2 runs (84 atoms): 424 to 764 s each on 16 vCPUs (AMD EPYC, Intel Xeon)."]}